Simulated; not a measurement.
{"formula": "AuScO3", "space_group": "Cmmm", "property": "Bader charges", "method": {"name": "r²SCAN, with Bader's analysis of the density", "program": "our DFT code", "known_error": "In our tests on over 100 crystals, our DFT code's and VASP's mean charges of an element differed by 0.01 e in the median, and by about 0.3 e at most, in perchlorates, where our DFT code's match a calculation with all the electrons."}, "notes": ["Sites are numbered by element in the order of the structure's list, and are given only where an element's atoms differ by 0.05 e or more.", "A Bader charge is not an oxidation state: in a salt it's usually smaller, and in an alloy it also counts how the atoms share the space.", "Our own script averages the atoms' charges, and gives any maximum of the density on a bond between two like atoms of a non-metal or metalloid to those atoms.", "The values leave out spin–orbit coupling."], "caution": "The crystal's structure or ground state is in some doubt; see the notes after the results.", "structure": {"cell": {"a": 8.07, "b": 10.085, "c": 3.159}, "sites": [["Au", "2a", 0, 0, 0], ["Au", "2b", 0.5, 0, 0], ["Sc", "4f", 0.25, 0.25, 0.5], ["O", "4j", 0, 0.1312, 0.5], ["O", "8p", 0.1697, 0.3604, 0]], "relaxed_in": "r²SCAN", "starting_structure": "a calculated one from the Alexandria database"}, "values": {"mean_charges_e": {"Au": 1.2, "Sc": 2.12, "O": -1.11}, "charges_of_unlike_sites_e": {"Au1": 1.17, "Au2": 1.23, "O1": -1.0, "O2": -1.16}, "mean_basin_volumes_Å3": {"Au": 16.8, "Sc": 8.7, "O": 12.9}}, "ground_state": {"method": "r²SCAN", "program": "our DFT code", "energy_above_hull_meV_per_atom": 49, "magnetic_order": "none"}, "notes_on_the_results": {"notes": ["The remaining notes are on the crystal's structure and ground state.", "In our tests on compounds of Rh, Ir, Pd, Pt or Au with oxygen or a halogen, so narrow a gap in r²SCAN was typically 45 to 65% narrower than HSE06's, which may itself be too wide."]}, "run_times": {"this_property": ["Our DFT code, r²SCAN single point with Bader charges (10 atoms, 300 k-points): 16 s on 4 vCPUs (AMD EPYC)."]}}